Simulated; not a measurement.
{"formula": "TiBr3", "space_group": "P-1", "property": "refractive index and optical absorption", "method": {"name": "r²SCAN+U+rVV10 by independent particles, moved to HSE06's gap, without excitons, local fields, phonons or spin–orbit coupling", "program": "dft", "known_error": "We have no test on magnets, and in our tests on 54 other crystals with direct gaps over 1.2 eV, it missed the refractive index measured below the gap by 3% on average."}, "notes": ["In a magnet one shift for all transitions is crude, and those within an ion's own shell, which colour many such crystals, are missing. Local fields would lower the index and the absorption most for light polarised perpendicular to its layers. In our tests on four layered semiconductors, that index less the one within the layers was 0.2 to 0.6 too high, so a large birefringence may be half the real one, and a small one many times too small or of the wrong sign.", "HSE06 can hold up moments and open a false gap in a compound that is really a metal, as many with one d electron or a mixed valence are.", "The onsets share the error of HSE06's gap. In our tests on 44 magnetic insulators of 3d metals, HSE06 missed the measured gap, mostly an edge of absorption, by 0.7 eV on average, and was usually too wide.", "Coordinates of k are in the reciprocal axes of the conventional cell.", "The remaining notes are on the crystal's structure and ground state.", "In our tests on five chlorides and bromides, the gap in r²SCAN with a U was up to 1.5 eV too narrow.", "r²SCAN+U+rVV10 can choose the wrong magnetic order, or give one to a crystal that really has none.", "A U can give moments to a compound with one d electron that really has none, as it does the metal SrVO₃, and VO₂, whose ions really pair.", "With a U, an order of the d orbitals can distort a crystal far more than it really does."], "caution": "The crystal's structure or ground state is in some doubt; see the notes after the results.", "structure": {"cell": {"a": 6.449, "b": 6.59, "c": 7.203, "alpha": 90.98, "beta": 116.03, "gamma": 119.29}, "sites": [["Ti", "2i", 0.1632, 0.3258, 0.0007], ["Br", "2i", 0.014, 0.4308, 0.2409], ["Br", "2i", 0.3105, 0.0794, 0.2406], ["Br", "2i", 0.3351, 0.2698, 0.7589]], "relaxed_in": "r²SCAN+U+rVV10 (U = 1.4 eV on Ti)", "starting_structure": "a measured one from the Crystallography Open Database"}, "values": {"refractive_index_at_long_wavelengths": 2.08, "electronic_permittivity": 4.34, "refractive_index_at_589_nm": 2.21, "refractive_index_at_589_nm_by_polarisation": {"at 54° from c": 2.09, "at 30° from b": 2.19, "at 26° from a": 2.35}, "birefringence_at_long_wavelengths": 0.17, "birefringence_at_589_nm": 0.262, "abbe_number": null, "onset_of_direct_absorption_at_1_per_μm_eV": 2.41, "onset_above_band_gap_eV": 0.05, "onset_of_direct_absorption_at_10_per_μm_eV": 3.64, "direct_absorption_at_589_nm_per_μm": 0, "efficiency_of_an_ideal_solar_cell_0.5_μm_thick_by_direct_absorption_percent": 12.2}, "ground_state": {"method": "r²SCAN+U+rVV10", "program": "dft", "energy_above_hull_meV_per_atom": 0, "magnetic_order": "ferromagnetic", "kind_of_order_is_decided_in_this_method": false}, "notes_on_the_results": {"notes": ["Every transition is moved up by 0.81 eV, which makes the least direct gap 2.39 eV, as in HSE06. The band gap in HSE06 is 2.35 eV, and without phonons nothing is absorbed between the two.", "The transition across r²SCAN+U+rVV10's least direct gap, at the zone-boundary point k = (0.5, −0.5, 0), is forbidden or nearly so: its Kane energy 2|p|²/m is under 0.01 eV. The first transition at that point whose mean Kane energy is 1 eV or more lies 1.64 eV higher.", "Some polarisation reaches 1 per μm at 2.39 eV, and at 2.57 eV all of them do, a spread of 0.18 eV. The first polarisation lies at 29° from a and the last at 53° from c, 85° apart.", "Up to 9 eV, the mean ε₂, smoothed by 0.1 eV, has peaks of 0.68 at 2.7 eV, 4.3 at 4.8 eV and 5.8 at 5.8 eV.", "The mean index rises by 0.0963 from 656 to 486 nm, for an Abbe number of 12.6, which doesn't count, since the crystal absorbs at or near those wavelengths.", "Sunlight (AM1.5G) offers 8.2 mA/cm² above the band gap of 2.35 eV, of which a film 500 nm thick on a mirror, with no reflection at its front, absorbs 6.5. With only the radiative loss of a perfect absorber with that gap, a film's efficiency would be 12.2%.", "The remaining notes are on the crystal's structure and ground state.", "The crystal's relaxation began in space group R-3 with 8 atoms in the primitive cell, and didn't keep that symmetry.", "The magnetic order is undecided, since the lowest states are too close to rank with confidence.", "The gap depends on the order: in r²SCAN+U+rVV10 and on the same k-points, another state, with opposed spins and no net moment, has a gap that is 0.09 eV wider."]}, "run_times": {"this_property": ["HSE06 single point with band energies (8 atoms, 48 k-points, bands at 9 k-points, spin-polarised): 42 s on 16 vCPUs (AMD EPYC).", "r²SCAN+U+rVV10 single point with independent-particle optics (8 atoms, 256 k-points, 86 bands, k·p interpolation between the k-points, spin-polarised): 41 s on 16 vCPUs (AMD EPYC).", "r²SCAN+U+rVV10 single point with independent-particle optics (8 atoms, 256 k-points, 1 k-point for the optics, 26 empty bands, spin-polarised): 59 s on 16 vCPUs (AMD EPYC).", "Together these used 38 vCPU-minutes."]}}